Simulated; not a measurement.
{"property": "migration barrier of a dopant or an impurity", "host": "Ta", "host_structure": "bcc", "guest": "Si", "defect": "Si on a site of Ta, paired with a vacancy of Ta", "definition": "The highest point of the lowest path that was found on which the guest can travel without end in at least one direction, counted from the defect's lowest form (a form is a relaxed local minimum). As for diffusion in equilibrium, the path needn't pass through that form, though a guest that starts there has to get out of it first. Only paths on which the vacancy stays within 4.7 Å of the guest's site count, so the path has any way that the vacancy needs round the guest as well as their exchange. It leaves out the energy to form the vacancy.", "method": "Plane-wave PAW DFT in our DFT code, on the host's r²SCAN lattice, with the supercell fixed and all atoms free. Forms were relaxed from many starts and joined by climbing-image elastic bands, in r²SCAN at 420 eV, in 128 sites with 2×2×2 k-points. In all it took 11 relaxations and 12 bands in r²SCAN. r²SCAN's barrier is from single points on the deciding structures, at 520 eV with 4×4×4 k-points. It has no spin polarisation. There is no zero-point, thermal, spin–orbit or added dispersion term.", "known_errors": "r²SCAN missed 10 measured activation energies of solutes in Cu and Al by 0.23 eV on average (at worst 0.56 too low). No other host was checked. The search can miss a lower form or path. A second one, with other random starts and twice the effort, moved 3 of 97 barriers by over 0.1 eV. VASP, on the same structures, came within 0.02 eV of 18 r²SCAN barriers of closed-shell defects in hosts with a gap, on average, and 0.11 at worst.", "migration_barrier_eV": {"r2SCAN": 0.92}, "r2SCAN_barrier_is_for_travel": "in all three dimensions", "highest_hop_in_which_the_guest_moves": {"top_over_the_lowest_form_eV": {"r2SCAN": 0.82}, "top_over_its_own_lower_end_in_r2SCAN_as_relaxed_eV": 0.51}, "diffusion_by_thermal_vacancies": {"about": "The activation energy is the formation energy, less the binding (positive if they attract), plus the migration barrier, all in r²SCAN.", "r2SCAN_vacancy_formation_eV": 3.05, "r2SCAN_binding_of_the_lowest_pair_eV": 0.52, "r2SCAN_activation_energy_eV": 3.44}, "directions": {"about": "These are r²SCAN's as relaxed, and those by extent count from form A. Directions and planes are in the conventional cell, and stand for their equivalents, which together may span more dimensions than one path does. All but the lowest had a lighter search, and so are upper bounds.", "r2SCAN_barriers_by_extent_of_travel_eV": {"in all three dimensions": 0.9}}, "path": {"about": "Structures and energies here are r²SCAN's as relaxed, before the final single points, and energies count from form A. A letter stands for all of a form's copies by symmetry, and a hop may be taken either way. Up to five of the lowest forms are listed, with those on the path. Other atoms than those named may lie well off their sites.", "forms": {"A": {"r2SCAN_energy_eV": 0.0, "is": "Si on a site of Ta, with a site of Ta empty 3.3 Å from its own. Nearest to the guest are 8 Ta at 2.79 to 2.86 Å and 5 Ta at 3.13 to 3.27 Å."}, "B": {"r2SCAN_energy_eV": 0.26, "is": "Si on a site of Ta, with a site of Ta empty 2.9 Å from its own. Nearest to the guest are 7 Ta at 2.82 to 2.89 Å and 6 Ta at 3.17 to 3.33 Å."}, "C": {"r2SCAN_energy_eV": 0.59, "is": "Si on a site of Ta, with a site of Ta empty 4.7 Å from its own. Nearest to the guest are 8 Ta at 2.84 to 2.90 Å and 6 Ta at 3.21 to 3.39 Å."}}, "hops": [{"hop": 1, "between": ["B", "A"], "largest_moves": "Ta by 2.5 Å", "r2SCAN_energies_along_it_eV": [0.26, 0.43, 0.73, 0.9, 0.65, 0.21, 0.0], "is_the_highest": true}, {"hop": 2, "between": ["B", "B"], "largest_moves": "Si by 2.8 Å", "r2SCAN_energies_along_it_eV": [0.26, 0.35, 0.65, 0.77, 0.74, 0.5, 0.35, 0.26]}], "a_sequence_of_hops_that_repeats": [1, 2, 1], "at_the_highest_saddle": "Nearest to the guest are 8 Ta at 2.77 to 2.92 Å and 5 Ta at 3.17 to 3.28 Å."}, "r2SCAN_as_relaxed_by_sites_in_the_supercell_eV": {"128": 0.9}, "structures": {"about": "The cells are the host's r²SCAN ones. The atoms are those within 4.5 Å of the guest, in Å from it, as r²SCAN relaxed them. The saddle needn't lie beside the lowest form.", "space_group": "Im-3m (229)", "conventional_cell_ang": [[3.305, 0.0, 0.0], [0.0, 3.305, 0.0], [0.0, 0.0, 3.305]], "supercell_ang": [[0.0, 13.219, 0.0], [13.219, 0.0, 0.0], [0.0, 0.0, -13.219]], "lowest_form": ["Si 0.00 0.00 0.00", "Ta -1.50 1.66 1.66", "Ta -1.50 1.66 -1.66", "Ta -1.50 -1.66 1.66", "Ta -1.50 -1.66 -1.66", "Ta 1.87 1.53 1.53", "Ta 1.87 1.52 -1.53", "Ta 1.87 -1.53 1.53", "Ta 1.87 -1.53 -1.53", "Ta -3.13 0.00 0.00", "Ta 0.15 3.26 0.00", "Ta 0.15 0.00 3.26", "Ta 0.15 0.00 -3.26", "Ta 0.15 -3.27 0.00"], "highest_saddle": ["Si 0.00 0.00 0.00", "Ta 0.78 2.54 -0.79", "Ta -1.50 1.83 1.50", "Ta 1.68 -1.53 1.64", "Ta -1.64 -1.53 -1.68", "Ta -1.66 -1.54 1.65", "Ta 1.64 -1.58 -1.64", "Ta 1.61 1.74 1.70", "Ta -1.70 1.74 -1.61", "Ta 0.00 -3.17 0.00", "Ta 3.20 0.20 -0.08", "Ta 0.08 0.20 -3.20", "Ta -0.01 0.09 3.28", "Ta -3.28 0.09 0.01"]}, "warnings_in_any_run_including_those_set_aside": {"cutoff_below_recommended": "The cutoff of 420 eV is below the recommended 500 eV.", "neb_end_point": "The last end point is at least 0.245 eV higher than another geometry on the same side of the energy maximum, so the barrier from this end point is underestimated."}, "run_times": ["a stretch of the search, which is many r²SCAN relaxations and elastic bands, in our DFT code, 2 runs (127 atoms): 2,429 to 6,263 s each on 32 vCPUs (AMD EPYC).", "r²SCAN single point, at the higher cutoff and on the finer mesh, in our DFT code, 4 runs (127 atoms): 450 to 520 s each on 16 vCPUs (AMD EPYC).", "r²SCAN relaxation and single point of a cell without the pair, in our DFT code, 3 runs (127 to 128 atoms): 562 to 767 s each on 16 vCPUs (AMD EPYC)."]}